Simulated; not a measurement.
{"formula": "TiSi2O6", "space_group": "C2/c", "property": "point defect", "of": {"defect": "N on O's site", "site": ["O", "8f", 0.1166, 0.0697, 0.6332]}, "method": {"name": "HSE06 supercell at one k-point, with the atoms held where r²SCAN left them after a search in PBEsol, and corrected for its size", "program": "VASP 6.6.1, with our DFT code for the band gap and the permittivities, and pydefect 0.10.1 for the correction"}, "notes": ["In such a compound of Ti, HSE06's gap may be too wide as well as too narrow, and the levels' depths err with it.", "The remaining notes are on the crystal's structure and ground state.", "In a wide-gap oxide of Ti, V, Nb, Ta, Mo or W, the gap in r²SCAN is typically 0 to 15% below the measured edge of absorption, by our tests."], "caution": "Some of these results are doubtful; see the notes after them.", "structure": {"cell": {"a": 9.615, "b": 8.729, "c": 5.312, "beta": 109.93}, "sites": [["Ti", "4e", 0, 0.1083, 0.25], ["Si", "8f", 0.2017, 0.4164, 0.2499], ["O", "8f", 0.1166, 0.0697, 0.6332], ["O", "8f", 0.1397, 0.2422, 0.2226], ["O", "8f", 0.1419, 0.4931, 0.9574]], "relaxed_in": "r²SCAN", "starting_structure": "a calculated one from the Materials Project"}, "values": {"host_band_gap_eV": 5.21, "stable_charges": [3, 2, 0, -1], "further_charges_may_be_stable": true, "transition_levels": [{"charges": "+3/+2", "above_valence_band_eV": 1.43, "below_conduction_band_eV": 3.78}, {"charges": "+2/0", "above_valence_band_eV": 1.66, "below_conduction_band_eV": 3.55}, {"charges": "0/-1", "above_valence_band_eV": 2.39, "below_conduction_band_eV": 2.82}]}, "ground_state": {"method": "r²SCAN", "program": "our DFT code", "energy_above_hull_meV_per_atom": 24, "magnetic_order": "none"}, "notes_on_the_results": {"notes": ["Charges from +3 to −1 were calculated, in a supercell of 72 atoms whose images lie 9.6 Å apart. There, at one mean-value k-point, away from Γ, VASP relaxed 20 defect structures with PBEsol, and then, with r²SCAN, the best at each charge that the defect held. A relaxation stops, often at its first step in the second functional, once it is predicted to gain under 4 meV more in the first or 8 meV in the second, and that gain is counted. One that runs out of steps may have up to 50 meV left. The size correction (after Kumagai and Oba) uses a static permittivity of 7.9 to 10.0 by axis. Of three sites it is on the one that is lowest at a charge of −1, by 0.35 and 0.97 eV in PBEsol. Its other charges were started only there, and on another site its levels may differ.", "VASP then ran HSE06 on five of the defect's structures and on the perfect cell, with the atoms held. Those are the states that were stable in r²SCAN or might become so, and the hybrid hasn't tested any other charge. The valence-band top is the perfect cell's highest level, moved by r²SCAN's step from its k-point to the true top, and the gap of 5.2 eV is HSE06's by our DFT code.", "As the Fermi level rises through the gap, the defect's charge goes from +3 to +2, then 0, then −1. (+3/+2) lies 1.43 eV above the valence-band top and 3.78 eV below the conduction-band bottom. (+2/0) lies 1.66 eV above the valence-band top and 3.55 eV below the conduction-band bottom. It takes more than one electron at once (negative U), and there the charge +1 lies 0.51 eV higher. (0/−1) lies 2.39 eV above the valence-band top and 2.82 eV below the conduction-band bottom.", "Counting from the valence-band top, the study from r²SCAN's energies, in the same gap, has (+3/+2) at 1.37 eV; (+2/0) at 1.51 eV; (0/−1) at 2.42 eV.", "At a charge of −1, it has 1 Si at 1.69 Å and 2 Ti at 1.89 to 1.98 Å, where O had 1 Si at 1.65 Å and 2 Ti at 1.99 to 2.13 Å. At a charge of 0, with one unpaired electron and 76% of the atoms' spin on one N, it has 1 Si at 1.73 Å and 2 Ti at 2.03 to 2.10 Å, where O had 1 Si at 1.65 Å and 2 Ti at 1.99 to 2.13 Å. At a charge of +2, with one unpaired electron and 92% of the atoms' spin on one N and one O, it has 1 O at 1.38 Å and 2 Ti at 1.97 to 1.99 Å, where O had 1 Si at 1.65 Å and 2 Ti at 1.99 to 2.13 Å (of which 1 Si is now 3.34 Å away), and lies 0.7 Å off the site, and 2 Si atoms have moved 1.1 Å away from the defect's site. At a charge of +3, it has 1 O at 1.25 Å and 2 Ti at 2.05 Å, where O had 1 Si at 1.65 Å and 2 Ti at 1.99 to 2.13 Å (of which 1 Si is now 3.67 Å away), and lies 1.1 Å off the site, and 2 Si atoms have moved 1.1 Å away from the defect's site.", "At a charge of +3, HSE06 leaves a force of 1.7 eV/Å, net of any in the perfect cell, on an atom, so that state might gain up to some tenths of an eV by relaxing.", "No charge more positive than +3 was calculated, though it may reach one, so a level may be missing. Only the nearest neighbours are listed, so longer bonds may be left out."], "on_the_method": {"known_error": "Only two deep acceptors' levels were checked, which were 0.06 and 0.13 eV deeper than measured."}}, "run_times": {"this_property": ["Our DFT code, r²SCAN single point (18 atoms, 48 k-points): 3 s on 16 vCPUs (AMD EPYC).", "Our DFT code, HSE06 single point with band energies (18 atoms, 30 k-points, bands at 3 k-points): 72 s on 16 vCPUs (Intel Xeon).", "Our DFT code, r²SCAN single point with band energies (18 atoms, 96 k-points, bands at 4 k-points): 2 s on one H100 GPU.", "Our DFT code, r²SCAN DFPT Γ-point phonons, permittivity and Born charges with their ground state (18 atoms, 48 k-points, further k-points of its own for the field's response): 4 s on one H100 GPU.", "pydefect, finite-size charge corrections, 26 runs: 2 to 4 s each on 4 vCPUs (AMD EPYC), summing to 70 s.", "Its runs, timed or not, include those on the perfect crystal, and the semilocal search for the defect's structures."]}}